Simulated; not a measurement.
{"formula": "Pd2Cu", "space_group": "I4/mmm", "property": "relaxed structure and formation energy", "method": {"name": "r²SCAN", "program": "dft", "known_error": "On alloys and other crystals with few anions or none in our tests, it missed measured formation enthalpies by 0.05 eV per atom and volumes by 1.5% on average. Its competing phases and elements may have used one too. Put on one zero, their energies agreed within 0.13 meV per atom in nine of ten, but about one magnetic run in fifty ended in another state."}, "notes": ["A learned potential took the relaxation's first steps, and DFT finished it. No distortion of lower symmetry was looked for, except any that an order of spins or orbitals brings, so the crystal may be unstable against one.", "The hull is built from a list of measured and predicted phases of these elements, in the same method. Most of those were relaxed by a learned potential and then loosely by DFT, which in a few left the potential's cell as it was.", "In our tests the cohesive energies of 22 transition metals missed by 0.4 eV per atom on average, and a compound carries its elements' errors in proportion.", "The states at the Fermi level are averaged over about 0.1 eV.", "The formation energy is relative to fcc Pd (ferromagnetic in r²SCAN, unlike the real metal; the moments lower it by about 10 meV per atom) and fcc Cu.", "Our list of phases has no other structure of this formula, so none was compared."], "structure": {"cell": {"a": 2.733, "c": 11.094}, "sites": [["Pd", "4e", 0, 0, 0.3411], ["Cu", "2a", 0, 0, 0]], "relaxed_in": "r²SCAN", "before_relaxation": {"source": "a calculated one from the Alexandria database", "space_group": "I4/mmm", "cell": {"a": 2.77, "c": 11.193}, "sites": [["Pd", "4e", 0, 0, 0.3407], ["Cu", "2a", 0, 0, 0]]}}, "values": {"formation_energy_eV_per_atom": -0.082, "energy_above_hull_meV_per_atom": 0, "cohesive_energy_eV_per_atom": 4.11, "band_gap_eV": 0.0, "states_at_fermi_level_per_eV_per_atom": 0.96, "unenhanced_sommerfeld_coefficient_mJ_per_K2_per_mol_of_atoms": 2.27, "density_g_per_cm3": 11.07, "volume_Å3_per_atom": 13.82, "magnetic_order": "none", "dimensions_of_bonding": 3, "is_polar": false, "nearest_neighbours_Å": {"Pd–Cu": 2.62}, "neighbours": {"Pd": "4 Cu at 2.62 Å and 8 Pd (4 at 2.73 and 4 at 2.80 Å) [cuboctahedron]", "Cu": "8 Pd at 2.62 Å and 4 Cu at 2.73 Å [cuboctahedron]"}, "lowest_mixture_of_other_formulas": [{"formula": "PdCu", "space_group": "Pm-3m", "share_of_atoms": 0.667, "formation_energy_eV_per_atom": -0.124, "structure_is_from": "the Materials Project"}, {"formula": "Pd", "share_of_atoms": 0.333}], "energy_above_that_mixture_meV_per_atom": 0}, "notes_on_the_results": {"notes": ["The relaxed crystal is itself among the listed phases, one from Alexandria.", "No lower state came from starting with parallel or opposed spins. The first, coarse run had moments, which died in the relaxation."]}, "run_times": {"relaxation_and_ground_state": ["r²SCAN single point, 10 runs: from 3 s (3 atoms, 800 k-points, light settings) to 12 s (6 atoms, 400 k-points, spin-polarised, light settings) on 4 vCPUs, summing to 82 s.", "r²SCAN relaxation, 2 runs (3 atoms, 1,125 k-points, spin-polarised, 6 steps): 13 to 22 s each on 4 vCPUs (Intel Xeon).", "r²SCAN relaxation (3 atoms, 5,400 k-points, 4 steps): 10 s on 16 vCPUs (AMD EPYC).", "r²SCAN single point with band energies (3 atoms, 1,125 k-points, bands at 387 k-points): 10 s on 4 vCPUs (AMD EPYC).", "Together these used 11 vCPU-minutes."]}}